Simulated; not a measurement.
{"formula": "Sc2Pt4Al3", "space_group": "Cmce", "property": "orbital make-up of the electronic states", "method": {"name": "r²SCAN, with Löwdin's projections of the states", "program": "our DFT code", "known_error": "In our tests on 61 crystals, our DFT code and VASP agreed within 0.05 eV on a centre and 1 point on a share nine times in ten, but another choice of orbitals often changes a share by 10 to 60% of itself, and typically moves a centre by 0.1 eV, or by 0.3 for an early metal's d and 0.7 for a metal's p."}, "notes": ["Our DFT code projects the states on free atoms' orbitals, made orthogonal by Löwdin's method, and our own script averages over energy, so counts and shares are approximate.", "A shell's centre is the mean energy of the middle 80% of its filled states, over all its element's atoms, and its marks are the means around their 10% and 90% points. Its count includes its share of the bonds, so a formally empty shell has one too.", "Energies are from the Fermi level, and states are counted down to −12 eV, or −17 for Sc 3d and Al 3p. A shell may have gaps between its marks, so its centre is a mean and needn't be a level. Weight in a distant band can pull a mark far out, and the centre too.", "Densities of states are of both spins, and are converged to about 5%, except beside narrow peaks and in dips. Those at the Fermi level are averaged over about 0.1 eV, so beside a steep edge they take in its tail.", "The rest of the states lies in shells that aren't named, such as most elements' outer s, or in no orbital, as between the atoms. Most metals' empty p shells aren't projected on, so their neighbours' counts and shares take in part of that weight.", "The d shell of Sc is wide enough to take in part of the neighbours' states, so its weight in the filled states and at the Fermi level can be too high.", "These states are calculated without spin–orbit coupling, which would split Pt 5d."], "values": {"filled_shells": {"Sc 3d": {"electrons_per_atom": 1.7, "centre_eV": -2.48, "lower_mark_eV": -5.8, "upper_mark_eV": -0.2}, "Pt 5d": {"electrons_per_atom": 9.0, "centre_eV": -4.0, "lower_mark_eV": -5.8, "upper_mark_eV": -2.3}, "Al 3p": {"electrons_per_atom": 2.3, "centre_eV": -3.99, "lower_mark_eV": -7.4, "upper_mark_eV": -0.7}}, "states_at_the_fermi_level_per_eV_per_atom": 0.41, "mean_states_per_eV_per_atom_in_ranges_from_the_fermi_level": {"−1.5 to 0 eV": 0.41, "−0.3 to 0 eV": 0.43, "0 to 0.3 eV": 0.45, "0 to 1.5 eV": 0.54}, "shares_at_the_fermi_level_percent": {"Sc 3d": 40, "Al 3p": 24, "Pt 5d": 16, "the rest": 20}, "states_at_the_fermi_level_per_eV_per_atom_of_its_element": {"Sc 3d": 0.73, "Pt 5d": 0.15, "Al 3p": 0.29}}, "structure": {"cell": {"a": 5.43, "b": 14.726, "c": 7.443}, "sites": [["Sc", "8f", 0, 0.1014, 0.4057], ["Pt", "8e", 0.25, 0.4397, 0.25], ["Pt", "8f", 0, 0.1797, 0.0273], ["Al", "4a", 0, 0, 0], ["Al", "8e", 0.25, 0.2679, 0.25]], "relaxed_in": "r²SCAN", "starting_structure": "a calculated one from the Alexandria database"}, "ground_state": {"method": "r²SCAN", "program": "our DFT code", "energy_above_hull_meV_per_atom": 31, "magnetic_order": "none"}, "notes_on_the_results": {"notes": ["Within 1.5 eV of the Fermi level the density of states, per eV and atom and averaged over about 0.1 eV, is highest (0.89) at +1.40 eV. Within 1.5 eV of the Fermi level it is lowest (0.32) at −1.20 eV."]}, "run_times": {"this_property": ["Our DFT code, r²SCAN single point with density of states (18 atoms, 245 k-points, 1,521-point k-mesh for the density of states): 71 s on 16 vCPUs (AMD EPYC)."]}}